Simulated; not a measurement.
{"fragment": "OH", "formula": "HO", "covered_by": "SiCl*, 6 in the cell, or 5.4 a nm²", "face": "CoSi₂(111)", "about": "Part of a network of reactions for the thermal atomic layer deposition of CoSi2 on itself. The slab was cut from the crystal at rev-vdW-DF2's lattice (a = 5.349 Å), and is 10.7 Å thick, with its lowest 50% of atoms held and Si outermost. In rev-vdW-DF2 it had the lowest surface energy of 18 endings of 9 low-index faces that aren't polar, each in its smallest cell, at chemical potentials midway between those of the film's equilibria with its two neighbouring solids. In rev-vdW-DF2's tests of this slab with Cl, CO and an adatom, a finer k-mesh than the energies' moved an energy of adsorption by up to 0.02 eV (1.6%), a wider cell (where the site was the same) by 0.01 eV (1.2%), and more held layers by 0.09 eV (7.5%), where the percentages are of those energies' mean size.", "method": "Plane-wave PAW DFT in our DFT code. rev-vdW-DF2 made the structures and vibrations, from starts that learned potentials proposed, and r²SCAN+rVV10, optB88-vdW and RPBE are single points on those structures. optB88-vdW is close kin to rev-vdW-DF2, so their agreement shows little. RPBE has no dispersion, so it binds large fragments too weakly, to the slab and to each other. A star marks what is adsorbed. Energies are electronic, with no zero-point energy unless they say so. PET-MAD ran with D3 dispersion. The slab is Co36Si72, with its lowest 54 atoms held, in a cell of 1.12 nm² by 27.5 Å, with a dipole correction. Its k-mesh is 2×2 shifted for structures and 3×3 shifted for energies, which are extrapolated from a Gaussian smearing of 0.2 eV. Each energy had a search for lower electronic states. rev-vdW-DF2's also tested for a magnet, and the other methods have spin only where it found one. In a bond or a structure the slab's atoms are marked (s) and the layer's (l), and z is from the slab's highest atom under the layer alone. Atoms count as bonded within 1.22 times the sum of their covalent radii plus 0.1 Å, and hollows of different stacking aren't told apart. Wavenumbers are with the slab held still, so by the reduced mass the stretch of a bond to one of its atoms is too low, by up to about half where that atom is much the lighter. The layer is held still too, so the stretch of a heavy atom's bond to one of its light atoms can be several times too low. The layer's copies are spectators, and whatever the equation names is added to them. Every structure has that same count, which stay whole on the slab but are arranged anew, and its energy is taken against the layer alone, as its own search arranged it, which needn't be the lowest way. What is added can squeeze the spectators into the rest of a small cell, which can cost more than on a wide face at this coverage. Only a metal atom that is added, bare or in a complex, may bond to spectators, and not if one of its ligands is their like. Any other bond to one counts as another species, and so as another step. Whether such a layer would form, or last at a process's temperature, isn't tested here.", "the_layer_alone_in_rev-vdW-DF2": {"copies_by_their_bonds": {"Si to 1 Co and 2 Si": 6}, "contacts_of_bonding_length_between_copies": {"Si–Si": 6}}, "known_errors": ["Against 9 binding energies of H, O and small molecules on Ru, Rh and Ir, derived from measurements, the mean absolute error was 0.33 eV (29% of the mean size) in rev-vdW-DF2, 0.49 (43%) in r²SCAN+rVV10, 0.33 (29%) in optB88-vdW and 0.29 (25%) in RPBE. In rev-vdW-DF2, all of them were too strong. RPBE's error is mostly that of NH₃ and two alkanes, which it binds too weakly or not at all. In rev-vdW-DF2, 7 differences between them of over 0.2 eV (0.61 on average) were 25% off, and 100% had the right sign. So rev-vdW-DF2 missed our pass mark (0.2 eV and 25%, with differences under 50% off and 85% right in sign). Trends between faces are barely tested. No measured case had a halogen, a precursor or a large ligand, or was on Mo or a compound.", "That check is of clean faces. Among spectators only two values were checked, water's binding among O on Ru and CO's barrier to burning among O on Rh (with 0.44 of a layer, against the measured 0.5), and the mean absolute error was 0.18 eV (20% of the mean size) in rev-vdW-DF2, 0.33 (37%) in r²SCAN+rVV10, 0.18 (21%) in optB88-vdW and 0.27 (30%) in RPBE. These are too few for a pass.", "A lower arrangement may exist. A fragment that is no step's reactant has seldom had such a start.", "Of 161 random states and tops on covered faces, a search twice as long from another seed found one lower by over 0.1 eV for 29 (18%), by 1.12 eV at most, and only a higher one for 25. It found one for 1 of the 2 that had none.", "In 14 random cases with no spin in the narrower cells, VASP's r²SCAN+rVV10 gave the saddles' heights over their two ends within 0.008 eV of this program's on average (1.0% of their mean size), and 0.04 eV at worst."], "search": "The learned potential PET-MAD relaxed 56 starts, and then 32 changes to the lowest. Some were set aside, as it bonded to a spectator (2 starts); a spectator broke up (1 start). Another learned potential relaxed the lowest again. DFT relaxed 4 of the proposed structures. The given state is from one that was taken from the path of a step.", "reaction": "H2O(g) → OH* + 0.5 H2(g)", "its_energy_eV": {"covered": {"rev-vdW-DF2": -0.76, "r²SCAN+rVV10": -0.8, "optB88-vdW": -0.85, "RPBE": -0.37, "range": "0.48 eV, 69% of their mean size (0.09 eV without RPBE)", "signs": "agree"}, "clean": {"rev-vdW-DF2": -0.7, "r²SCAN+rVV10": -0.83, "optB88-vdW": -0.76, "RPBE": -0.38}}, "rise_from_the_clean_face_eV": {"rev-vdW-DF2": -0.06, "r²SCAN+rVV10": 0.03, "optB88-vdW": -0.09, "RPBE": 0.01, "range": "0.12 eV, of values near zero (0.12 eV without RPBE)", "signs": "too near zero to tell"}, "in_rev-vdW-DF2": {"bonded": "O to 1 Si", "bonded_on_the_clean_face": "O to 1 Si", "bonds_to_the_slab_Å": {"O1–Si(s)": [1.67]}, "own_bonds_Å": {"O1–H2": 0.97}, "bader_charge_e": -0.81, "bader_charges_e": {"O1": -1.37, "H2": 0.56}, "work_function_eV": {"the_layer_alone": 4.97, "with_it": 4.99}, "to_the_nearest_spectators_Å": ["O1–Si(l) 3.31", "H2–Cl(l) 4.08", "O1–Si(l) 4.84"], "structure_Å": "O1 0.00 0.00 1.79; H2 -0.86 0.08 2.24; Si(s) -0.07 -0.23 0.13; Si(l) -0.08 -3.30 1.53; Cl(l) -3.76 -2.57 3.35; Si(l) 4.33 -2.15 1.48"}, "run_times": ["a search for a fragment's layers with the learned potential PET-MAD (144 atoms): 2,757 s on 16 vCPUs (AMD EPYC).", "anneals by molecular dynamics, and relaxations with a learned potential, and not DFT (120 atoms): 123 s on one shared H100.", "relaxations with a learned potential, and not DFT, 2 runs (120 to 122 atoms): 1 to 2 s each on one shared H100.", "rev-vdW-DF2 relaxation of a slab in our DFT code, 8 runs (120 to 122 atoms): 55 to 227 s each on 16 vCPUs (AMD EPYC, Intel Xeon).", "rev-vdW-DF2 single point on a slab in our DFT code, with a search for lower electronic states, 3 runs (120 to 122 atoms): 75 to 396 s each on 16 vCPUs (AMD EPYC, Intel Xeon).", "a search for a fragment's poses with the learned potential PET-MAD (110 atoms): 128 s on 16 vCPUs (AMD EPYC).", "a search for a fragment's poses among spectators with the learned potential PET-MAD (122 atoms): 431 s on 16 vCPUs (Intel Xeon).", "r²SCAN+rVV10 single point on a slab in our DFT code, with a search for lower electronic states, 2 runs (120 to 122 atoms): 157 to 165 s each on 16 vCPUs (AMD EPYC).", "optB88-vdW single point on a slab in our DFT code, with a search for lower electronic states, 2 runs (120 to 122 atoms): 71 to 83 s each on 16 vCPUs (AMD EPYC).", "RPBE single point on a slab in our DFT code, with a search for lower electronic states, 2 runs (120 to 122 atoms): 60 to 65 s each on 16 vCPUs (AMD EPYC).", "rev-vdW-DF2 force constants of an adsorbate by finite differences in our DFT code (122 atoms): 397 s on 16 vCPUs (Intel Xeon)."]}